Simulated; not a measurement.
{"formula": "Cu2ZnGeSe4", "space_group": "I-4", "property": "quasiparticle band gap", "method": {"name": "G₀W₀ from r²SCAN with the DFT code's correction for the incomplete basis, without phonons or spin–orbit coupling, but for the values that name the coupling", "program": "The DFT code, with the basis correction from", "known_error": "In our tests on 40 compounds of Cu, G₀W₀ from r²SCAN with the basis correction and the self-energy's diagonal alone missed 26 measured band gaps by 0.3 eV on average (by 14% in the median) and by 0.8 at worst, and was too wide in 6 and too narrow in 20. It lay from 0.19 eV below to 0.78 eV above the 14 measured optical gaps, which excitons can lower, and differed from them by 7% in the median. Spin–orbit coupling was included in those tests."}, "notes": ["For the gap with spin–orbit coupling, each band edge is moved as the coupling moves it in r²SCAN."], "values": {"band_gap_eV": 0.91, "gap_type": "direct", "valence_top_at": "Γ", "conduction_bottom_at": "Γ", "least_direct_gap_eV": 0.91, "numerical_error_eV": 0.25, "quasiparticle_weight_at_valence_top": 0.67, "quasiparticle_weight_at_conduction_bottom": 0.72, "gap_between_the_same_states_in_r²SCAN_eV": 0.31, "gap_between_the_same_states_with_bare_exchange_eV": 8.0, "band_gap_with_spin_orbit_eV": 0.88, "least_direct_gap_with_spin_orbit_eV": 0.88}, "measured": ["Measured: band gap 1.38 eV (powder, diffuse reflectance)."], "structure": {"cell": {"a": 5.599, "c": 11.109}, "sites": [["Cu", "2a", 0, 0, 0], ["Cu", "2c", 0, 0.5, 0.25], ["Zn", "2b", 0, 0, 0.5], ["Ge", "2d", 0, 0.5, 0.75], ["Se", "8g", 0.2462, 0.2452, 0.1256]], "relaxed_in": "r²SCAN", "starting_structure": "a calculated one from the Open Quantum Materials Database"}, "ground_state": {"method": "r²SCAN", "program": "dft", "energy_above_hull_meV_per_atom": 3, "band_gap_eV": 0.31, "magnetic_order": "none"}, "notes_on_the_results": {"notes": ["On 75 k-points, with the screening and the empty bands cut off at 100 eV, G₀W₀'s gap is an unconverged 0.60 eV between the final edge states. Extrapolating the mesh, from 32 and 75 points, changes that by +0.05 eV. The DFT code's own correction for the incomplete basis, taken from two further runs on that finer mesh, one without it and one with it and with the program's own choice of bands and screening cutoff, changes it by +0.26 eV. The numerical error is about ±0.25 eV, mostly from the basis. The basis's share of that error isn't measured for this crystal, but is taken as 40% of the correction, and at least 0.25 eV.", "The compact d levels of Cu and Zn converge very slowly with the basis in GW, so where they form a band edge, the gap rests on the DFT code's correction for that basis, and may be off by a few tenths of an eV. Its accuracy isn't established for Zn, where the error may be larger.", "With the coupling, r²SCAN's least direct gap is 0.28 eV. Its bands are taken not to be inverted, since the states on the gap's two sides don't exchange their weights on the elements.", "As is usual, this G₀W₀ takes only the self-energy's diagonal, and linearises the quasiparticle equation. The weights Z are from the runs without the basis correction.", "The DFT code gives the quasiparticle levels and their correction for the basis, and our own scripts extrapolate them in k-points and interpolate them onto a denser mesh of k-points."]}, "run_times": {"this_property": ["G₀W₀@r²SCAN quasiparticle energies with their ground state (8 atoms, 32 k-points, 459 bands, 100 eV screening cutoff): 27 s on 4 vCPUs (AMD EPYC).", "G₀W₀@r²SCAN quasiparticle energies with their ground state (8 atoms, 75 k-points, 459 bands, 100 eV screening cutoff): 20 s on 16 vCPUs (AMD EPYC).", "r²SCAN single point with band energies, 2 runs (8 atoms): 7 s (128 k-points, bands at 12 k-points) and 8 s (5×5×5 k-mesh, bands at 7 k-points) on 4 vCPUs (AMD EPYC).", "G₀W₀@r²SCAN quasiparticle energies without the basis correction, with their ground state (8 atoms, 75 k-points, 459 bands, 100 eV screening cutoff): 4.9 min on 4 vCPUs (Intel Xeon).", "G₀W₀@r²SCAN quasiparticle energies with the basis correction, with their ground state (8 atoms, 75 k-points, 306 bands, 100 eV screening cutoff): 3.3 min on 4 vCPUs (Intel Xeon).", "r²SCAN+SOC single point with band energies, 2 runs (8 atoms, 5×5×5 k-mesh): 11 s (with a search for the band edges over many further k-points) and 12 s (bands at 7 k-points) on 16 vCPUs (AMD EPYC).", "Together these used 47 vCPU-minutes."]}}